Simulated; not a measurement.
{"formula": "Sr4BiPI2", "space_group": "P2/m", "property": "refractive index and optical absorption", "method": {"name": "r²SCAN+rVV10 by independent particles, moved to HSE06's gap, without excitons, local fields, phonons or spin–orbit coupling", "program": "dft", "known_error": "In our tests on 54 crystals with direct gaps over 1.2 eV, it missed the refractive index measured below the gap by 3% on average, while Abbe numbers were about a quarter too high, and absorption near the edge was often only half the measured."}, "notes": ["If p, d or f levels of Bi and I form a band edge, spin–orbit coupling mixes them, which can brighten a weak or forbidden transition, though not one that parity forbids, and can shrink the spread between polarisations.", "The onsets share the error of HSE06's gap. In our tests on 56 compounds of Tl, Pb or Bi, HSE06 without spin–orbit coupling missed the measured gap by 0.5 eV on average, and was usually too wide.", "The remaining notes are on the crystal's structure and ground state.", "The ground state's two gaps alone don't show whether spin–orbit coupling has inverted the bands.", "Without spin–orbit coupling, the gap in r²SCAN+rVV10 of a compound of Pb, Bi or Po can be far wider than the real one, as it is in PbTe and Bi₂Te₃.", "With spin–orbit coupling a gap in r²SCAN+rVV10 is usually too narrow, unless the bands are inverted, so it needn't be nearer the real one than the gap without."], "caution": "Some of these results are doubtful; see the notes after them.", "values": {"refractive_index_at_long_wavelengths": 2.44, "electronic_permittivity": 5.93, "refractive_index_at_589_nm": 2.85, "refractive_index_at_589_nm_by_polarisation": {"along b": 2.74, "perpendicular to the ab plane": 2.8, "along a": 3.02}, "birefringence_at_long_wavelengths": 0.04, "birefringence_at_589_nm": 0.28, "abbe_number": null, "onset_of_direct_absorption_at_1_per_μm_eV": 1.7, "onset_above_band_gap_eV": 0.26, "onset_of_direct_absorption_at_10_per_μm_eV": 2.47, "direct_absorption_at_589_nm_per_μm": 4.3, "efficiency_of_an_ideal_solar_cell_0.5_μm_thick_by_direct_absorption_percent": 25.5}, "structure": {"cell": {"a": 8.156, "b": 4.685, "c": 8.256, "beta": 109.25}, "sites": [["Sr", "2m", 0.2799, 0, 0.7981], ["Sr", "2n", 0.2535, 0.5, 0.2077], ["Bi", "1a", 0, 0, 0], ["P", "1e", 0.5, 0.5, 0], ["I", "1f", 0, 0.5, 0.5], ["I", "1g", 0.5, 0, 0.5]], "relaxed_in": "r²SCAN+rVV10", "starting_structure": "a calculated one from the Alexandria database"}, "ground_state": {"method": "r²SCAN+rVV10", "program": "dft", "energy_above_hull_meV_per_atom": 29, "magnetic_order": "none"}, "notes_on_the_results": {"notes": ["Every transition is moved up by 0.32 eV, which makes the least direct gap 1.44 eV, as in HSE06. That is also its band gap.", "The transition across r²SCAN+rVV10's least direct gap, at Γ, is weak: its Kane energy 2|p|²/m is 0.37 eV, as a mean over polarisations. The first transition at that point whose mean Kane energy is 1 eV or more lies 0.89 eV higher.", "Some polarisation reaches 1 per μm at 1.48 eV, and at 2.06 eV all of them do, a spread of 0.59 eV. The first polarisation lies along b and the last at 24° from c, 90° apart.", "Up to 8 eV, the mean ε₂, smoothed by 0.1 eV, has a peak of 7.0 at 4.0 eV.", "Light of 589 nm lies above the direct gap, so the index there is the real part of a complex one, which we haven't tested and which can change fast with the wavelength. The mean index rises by 0.1364 from 656 to 486 nm, for an Abbe number of 13.6, which doesn't count, since the crystal absorbs at or near those wavelengths.", "Sunlight (AM1.5G) offers 31.1 mA/cm² above the band gap of 1.44 eV, of which a film 500 nm thick on a mirror, with no reflection at its front, absorbs 24.3. With only the radiative loss of a perfect absorber with that gap, a film's efficiency would be 25.5%.", "Spin–orbit coupling, which is left out, narrows the least direct gap by 0.31 eV, and may move the onsets by as much. The absorption at 589 nm could then be much stronger. A solar cell's efficiency could be far from this one."]}, "run_times": {"this_property": ["HSE06 single point with band energies (8 atoms, 54 k-points, bands at 4 k-points): 61 s on 16 vCPUs (Intel Xeon).", "r²SCAN+rVV10 single point with independent-particle optics (8 atoms, 54 k-points, 118 bands, k·p interpolation between the k-points): 53 s on 4 vCPUs (Intel Xeon).", "r²SCAN+rVV10 single point with independent-particle optics (8 atoms, 54 k-points, 1 k-point for the optics, 35 empty bands): 24 s on 4 vCPUs (Intel Xeon).", "Together these used 21 vCPU-minutes."]}}